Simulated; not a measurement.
{"formula": "Li3Ca2RuO6", "space_group": "C2/m", "property": "band gap", "method": {"name": "HSE06, without phonons or spin–orbit coupling", "program": "dft", "known_error": "In our one test on a magnet of a 4d or 5d metal HSE06's gap was about 2 eV wider than the measured one, and in 44 magnetic insulators of 3d metals it missed by 0.7 eV on average."}, "notes": ["Whether the gap is direct is judged in the zone of the magnetic cell, which is twice as large as the crystal's primitive cell and folds its bands.", "Excitations within a partly filled d shell can absorb light far below this gap.", "The remaining notes are on the crystal's structure and ground state.", "r²SCAN can choose the wrong magnetic order, or give one to a crystal that really has none."], "caution": "The crystal's structure or ground state is in some doubt; see the notes after the results.", "values": {"band_gap_eV": 3.04, "gap_type": "indirect", "least_direct_gap_eV": 3.08}, "structure": {"cell": {"a": 5.482, "b": 9.935, "c": 5.162, "beta": 108.27}, "sites": [["Li", "2a", 0, 0, 0], ["Li", "4g", 0, 0.3759, 0], ["Ca", "4h", 0, 0.1699, 0.5], ["Ru", "2d", 0, 0.5, 0.5], ["O", "4i", 0.2713, 0, 0.7317], ["O", "8j", 0.2115, 0.3593, 0.738]], "relaxed_in": "r²SCAN", "starting_structure": "a calculated one from the Alexandria database"}, "ground_state": {"method": "r²SCAN", "program": "dft", "energy_above_hull_meV_per_atom": 35, "band_gap_eV": 1.69, "magnetic_order": "antiferromagnetic"}, "notes_on_the_results": {"notes": ["The remaining notes are on the crystal's structure and ground state.", "The ground state leaves out spin–orbit coupling, which is strong on Ru, and can change or remove the moments, and with them the order and any gap."]}, "run_times": {"this_property": ["HSE06 single point with band energies (24 atoms, 32 k-points, bands at 6 k-points, spin-polarised): 52 s on 16 vCPUs (Intel Xeon)."]}}